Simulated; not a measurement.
{"material": "amorphous Y₀.₉Al₀.₁O₁.₂₉N₀.₁₄ on 4H-SiC", "family": "amorphous insulators on GaN and silicon carbide", "design": {"channel": "4H-SiC", "host": "Y", "guest": "Al", "share": 0.1, "nitrogen": 0.1}, "what": "one periodic stack of amorphous Y₀.₉Al₀.₁O₁.₂₉N₀.₁₄ and 4H-SiC(0001), with two interfaces", "formula": "Al4Y35C120H24N7O60Si120", "method": "Quenched from the melt with the learned potential PET-MAD, and partly relaxed in r²SCAN with the channel's inner planes held. The barriers use this stack's line-up, HSE06 edges for the channel, and dielectric-dependent PBE0 edges for the vibrating glass. The channel is two mirrored halves, whose backs are capped with hydrogen and face each other across a gap.", "check_against_measurements": {"summary": "Barriers for holes were compared with 18 photoemission values from three groups, mostly of simple oxides on GaN. A change of insulator within one group's values was 0.63 eV off, against 1.03 eV for predicting no change, but among the metal oxides alone it was hardly better than predicting no change. Barriers for electrons failed the same check (1.6 eV off, no better than no change), and oxynitrides, the interface's own dipole and the other properties are unchecked.", "properties": {"barrier for holes": {"bar": "missed, with an error in a change of 0.63 eV, where 0.5 was allowed and predicting no change gives 1.03", "least_change_taken_as_resolved": "0.65 eV"}}, "failed": {"barrier for electrons": "an error in a change of 1.63 eV, against a bar of 0.50 and 1.60 for predicting no change"}}, "known_limit": "Against 12 measured cases on GaN and SiC, ten of this method's conduction edges were within about 0.8 eV, as often high as low. MgO's was about 3 eV too low, and that of an oxide of Al and Ti 1.5 eV too high. So a change in the barrier for electrons between insulators was no better than predicting none.", "caveats": ["By our own rule, a cell is partly crystallised if its cations' strongest Bragg peak is over half a perfect crystal's. Glassy ones have 0.15 to 0.4 of it, and some lie between.", "The hybrid's gaps of these glasses can miss those of real films by about 2 eV either way. Silica's is 9.9 eV against a measured 8.9 (Afanas'ev and Stesmans, 2000), and MgO's barriers on GaN are 2.3 eV for holes and 0.1 for electrons, against a measured 1.2 and 2.8 (Supardan and colleagues, 2019)."], "quench_ps": 13.8, "partly_crystallised": false, "strongest_bragg_peak_of_the_cations": 0.331, "barriers_ev": {"electrons": -0.565, "holes": 1.798}, "r2scan_gap_at_one_k_point_ev": 2.255, "largest_force_left_ev_angstrom": 0.041, "structure_from_learned_potential": {"lattice_angstrom": [[9.228, 5.328, 0.0], [-9.228, 5.328, 0.0], [0.0, 0.0, 45.19]], "sites_fractional": [["Si", 0.9987, 0.5044, 0.607], ["Si", 0.1649, 0.8364, 0.6067], ["Si", 0.0008, 0.0073, 0.6065], ["Si", 0.168, 0.3367, 0.6055], ["Si", 0.334, 0.6676, 0.607], ["Si", 0.3331, 0.1681, 0.6068], ["Si", 0.4971, 0.4996, 0.6052], ["Si", 0.6664, 0.8408, 0.6053], ["Si", 0.5, 0.0002, 0.6061], ["Si", 0.6643, 0.3353, 0.6088], ["Si", 0.8325, 0.6705, 0.6099], ["Si", 0.8373, 0.1729, 0.6066], ["C", 0.1667, 0.6695, 0.5933], ["C", 0.3331, 0.0016, 0.5929], ["C", 0.1683, 0.1701, 0.5923], ["C", 0.333, 0.5024, 0.5918], ["C", 0.4982, 0.8343, 0.5919], ["C", 0.4993, 0.3338, 0.5926], ["C", 0.6667, 0.6702, 0.5938], ["C", 0.8342, 0.005, 0.5921], ["C", 0.6673, 0.1695, 0.5935], ["C", 0.8313, 0.5034, 0.594], ["C", 0.9979, 0.836, 0.5936], ["C", 0.0017, 0.3389, 0.5925], ["Si", 0.1665, 0.6671, 0.5511], ["Si", 0.3332, 0.0003, 0.5509], ["Si", 0.1671, 0.1671, 0.5507], ["Si", 0.3331, 0.5005, 0.5504], ["Si", 0.4994, 0.8333, 0.5505], ["Si", 0.5, 0.3331, 0.5509], ["Si", 0.6673, 0.6673, 0.5513], ["Si", 0.8335, 0.0009, 0.5506], ["Si", 0.6669, 0.1674, 0.5513], ["Si", 0.8328, 0.5008, 0.5516], ["Si", 0.9991, 0.8332, 0.5514], ["Si", 0.0001, 0.3344, 0.5508], ["C", 0.1667, 0.5, 0.5369], ["C", 0.3333, 0.8333, 0.5369], ["C", 0.1667, 1.0, 0.5369], ["C", 0.3333, 0.3333, 0.5369], ["C", 0.5, 0.6667, 0.5369], ["C", 0.5, 0.1667, 0.5369], ["C", 0.6667, 0.5, 0.5369], ["C", 0.8333, 0.8333, 0.5369], ["C", 0.6667, 1.0, 0.5369], ["C", 0.8333, 0.3333, 0.5369], ["C", 0.0, 0.6667, 0.5369], ["C", 0.0, 0.1667, 0.5369], ["Si", 0.1667, 0.5, 0.495], ["Si", 0.3333, 0.8333, 0.495], ["Si", 0.1667, 1.0, 0.495], ["Si", 0.3333, 0.3333, 0.495], ["Si", 0.5, 0.6667, 0.495], ["Si", 0.5, 0.1667, 0.495], ["Si", 0.6667, 0.5, 0.495], ["Si", 0.8333, 0.8333, 0.495], ["Si", 0.6667, 1.0, 0.495], ["Si", 0.8333, 0.3333, 0.495], ["Si", 0.0, 0.6667, 0.495], ["Si", 0.0, 0.1667, 0.495], ["C", 0.1667, 0.6667, 0.481], ["C", 0.3333, 0.0, 0.481], ["C", 0.1667, 0.1667, 0.481], ["C", 0.3333, 0.5, 0.481], ["C", 0.5, 0.8333, 0.481], ["C", 0.5, 0.3333, 0.481], ["C", 0.6667, 0.6667, 0.481], ["C", 0.8333, 0.0, 0.481], ["C", 0.6667, 0.1667, 0.481], ["C", 0.8333, 0.5, 0.481], ["C", 0.0, 0.8333, 0.481], ["C", 0.0, 0.3333, 0.481], ["Si", 0.1667, 0.6667, 0.4393], ["Si", 0.3333, 0.0, 0.4393], ["Si", 0.1667, 0.1667, 0.4393], ["Si", 0.3333, 0.5, 0.4393], ["Si", 0.5, 0.8333, 0.4393], ["Si", 0.5, 0.3333, 0.4393], ["Si", 0.6667, 0.6667, 0.4393], ["Si", 0.8333, 0.0, 0.4393], ["Si", 0.6667, 0.1667, 0.4393], ["Si", 0.8333, 0.5, 0.4393], ["Si", 0.0, 0.8333, 0.4393], ["Si", 0.0, 0.3333, 0.4393], ["C", 1.0, 0.5, 0.4255], ["C", 0.1667, 0.8333, 0.4255], ["C", 0.0, 0.0, 0.4255], ["C", 0.1667, 0.3333, 0.4255], ["C", 0.3333, 0.6667, 0.4255], ["C", 0.3333, 0.1667, 0.4255], ["C", 0.5, 0.5, 0.4255], ["C", 0.6667, 0.8333, 0.4255], ["C", 0.5, 1.0, 0.4255], ["C", 0.6667, 0.3333, 0.4255], ["C", 0.8333, 0.6667, 0.4255], ["C", 0.8333, 0.1667, 0.4255], ["Si", 1.0, 0.5, 0.3836], ["Si", 0.1667, 0.8333, 0.3836], ["Si", 0.0, 0.0, 0.3836], ["Si", 0.1667, 0.3333, 0.3836], ["Si", 0.3333, 0.6667, 0.3836], ["Si", 0.3333, 0.1667, 0.3836], ["Si", 0.5, 0.5, 0.3836], ["Si", 0.6667, 0.8333, 0.3836], ["Si", 0.5, 1.0, 0.3836], ["Si", 0.6667, 0.3333, 0.3836], ["Si", 0.8333, 0.6667, 0.3836], ["Si", 0.8333, 0.1667, 0.3836], ["C", 0.1667, 0.6667, 0.3696], ["C", 0.3333, 0.0, 0.3696], ["C", 0.1667, 0.1667, 0.3696], ["C", 0.3333, 0.5, 0.3696], ["C", 0.5, 0.8333, 0.3696], ["C", 0.5, 0.3333, 0.3696], ["C", 0.6667, 0.6667, 0.3696], ["C", 0.8333, 0.0, 0.3696], ["C", 0.6667, 0.1667, 0.3696], ["C", 0.8333, 0.5, 0.3696], ["C", 0.0, 0.8333, 0.3696], ["C", 0.0, 0.3333, 0.3696], ["H", 0.1667, 0.6667, 0.3459], ["H", 0.3333, 0.0, 0.3459], ["H", 0.1667, 0.1667, 0.3459], ["H", 0.3333, 0.5, 0.3459], ["H", 0.5, 0.8333, 0.3459], ["H", 0.5, 0.3333, 0.3459], ["H", 0.6667, 0.6667, 0.3459], ["H", 0.8333, 0.0, 0.3459], ["H", 0.6667, 0.1667, 0.3459], ["H", 0.8333, 0.5, 0.3459], ["H", 0.0, 0.8333, 0.3459], ["H", 0.0, 0.3333, 0.3459], ["Si", 0.0033, 0.4989, 0.9985], ["Si", 0.1676, 0.839, 0.9974], ["Si", 0.9973, 0.0019, 0.9963], ["Si", 0.1738, 0.336, 0.9998], ["Si", 0.3379, 0.6686, 0.0], ["Si", 0.3356, 0.1655, 0.0037], ["Si", 0.5051, 0.5024, 0.0026], ["Si", 0.6678, 0.8369, 0.0003], ["Si", 0.4981, 0.9998, 0.9992], ["Si", 0.6681, 0.3326, 0.0005], ["Si", 0.836, 0.6645, 0.9991], ["Si", 0.83, 0.1665, 0.999], ["C", 0.1682, 0.668, 0.0123], ["C", 0.3336, 0.9985, 0.0148], ["C", 0.1661, 0.1657, 0.0134], ["C", 0.3372, 0.5021, 0.0144], ["C", 0.5011, 0.8349, 0.014], ["C", 0.5039, 0.335, 0.0154], ["C", 0.6713, 0.6699, 0.0137], ["C", 0.8342, 0.0025, 0.0133], ["C", 0.6654, 0.1667, 0.0137], ["C", 0.8361, 0.4987, 0.0131], ["C", 0.9987, 0.835, 0.0123], ["C", 0.0026, 0.3329, 0.0127], ["Si", 0.1667, 0.6671, 0.0548], ["Si", 0.333, 0.9988, 0.0559], ["Si", 0.1652, 0.1657, 0.0555], ["Si", 0.3336, 0.5004, 0.0561], ["Si", 0.5001, 0.8338, 0.0557], ["Si", 0.5011, 0.3336, 0.0566], ["Si", 0.6682, 0.668, 0.0557], ["Si", 0.8339, 0.0005, 0.0552], ["Si", 0.6663, 0.1665, 0.0556], ["Si", 0.8343, 0.5, 0.0554], ["Si", 0.9997, 0.8341, 0.0546], ["Si", 0.0004, 0.3333, 0.0551], ["C", 0.1667, 0.5, 0.0695], ["C", 0.3333, 0.8333, 0.0695], ["C", 0.1667, 1.0, 0.0695], ["C", 0.3333, 0.3333, 0.0695], ["C", 0.5, 0.6667, 0.0695], ["C", 0.5, 0.1667, 0.0695], ["C", 0.6667, 0.5, 0.0695], ["C", 0.8333, 0.8333, 0.0695], ["C", 0.6667, 1.0, 0.0695], ["C", 0.8333, 0.3333, 0.0695], ["C", 0.0, 0.6667, 0.0695], ["C", 0.0, 0.1667, 0.0695], ["Si", 0.1667, 0.5, 0.1114], ["Si", 0.3333, 0.8333, 0.1114], ["Si", 0.1667, 1.0, 0.1114], ["Si", 0.3333, 0.3333, 0.1114], ["Si", 0.5, 0.6667, 0.1114], ["Si", 0.5, 0.1667, 0.1114], ["Si", 0.6667, 0.5, 0.1114], ["Si", 0.8333, 0.8333, 0.1114], ["Si", 0.6667, 1.0, 0.1114], ["Si", 0.8333, 0.3333, 0.1114], ["Si", 0.0, 0.6667, 0.1114], ["Si", 0.0, 0.1667, 0.1114], ["C", 0.1667, 0.6667, 0.1254], ["C", 0.3333, 0.0, 0.1254], ["C", 0.1667, 0.1667, 0.1254], ["C", 0.3333, 0.5, 0.1254], ["C", 0.5, 0.8333, 0.1254], ["C", 0.5, 0.3333, 0.1254], ["C", 0.6667, 0.6667, 0.1254], ["C", 0.8333, 0.0, 0.1254], ["C", 0.6667, 0.1667, 0.1254], ["C", 0.8333, 0.5, 0.1254], ["C", 0.0, 0.8333, 0.1254], ["C", 0.0, 0.3333, 0.1254], ["Si", 0.1667, 0.6667, 0.1672], ["Si", 0.3333, 0.0, 0.1672], ["Si", 0.1667, 0.1667, 0.1672], ["Si", 0.3333, 0.5, 0.1672], ["Si", 0.5, 0.8333, 0.1672], ["Si", 0.5, 0.3333, 0.1672], ["Si", 0.6667, 0.6667, 0.1672], ["Si", 0.8333, 0.0, 0.1672], ["Si", 0.6667, 0.1667, 0.1672], ["Si", 0.8333, 0.5, 0.1672], ["Si", 0.0, 0.8333, 0.1672], ["Si", 0.0, 0.3333, 0.1672], ["C", 1.0, 0.5, 0.181], ["C", 0.1667, 0.8333, 0.181], ["C", 0.0, 0.0, 0.181], ["C", 0.1667, 0.3333, 0.181], ["C", 0.3333, 0.6667, 0.181], ["C", 0.3333, 0.1667, 0.181], ["C", 0.5, 0.5, 0.181], ["C", 0.6667, 0.8333, 0.181], ["C", 0.5, 1.0, 0.181], ["C", 0.6667, 0.3333, 0.181], ["C", 0.8333, 0.6667, 0.181], ["C", 0.8333, 0.1667, 0.181], ["Si", 1.0, 0.5, 0.2229], ["Si", 0.1667, 0.8333, 0.2229], ["Si", 0.0, 0.0, 0.2229], ["Si", 0.1667, 0.3333, 0.2229], ["Si", 0.3333, 0.6667, 0.2229], ["Si", 0.3333, 0.1667, 0.2229], ["Si", 0.5, 0.5, 0.2229], ["Si", 0.6667, 0.8333, 0.2229], ["Si", 0.5, 1.0, 0.2229], ["Si", 0.6667, 0.3333, 0.2229], ["Si", 0.8333, 0.6667, 0.2229], ["Si", 0.8333, 0.1667, 0.2229], ["C", 0.1667, 0.6667, 0.2368], ["C", 0.3333, 0.0, 0.2368], ["C", 0.1667, 0.1667, 0.2368], ["C", 0.3333, 0.5, 0.2368], ["C", 0.5, 0.8333, 0.2368], ["C", 0.5, 0.3333, 0.2368], ["C", 0.6667, 0.6667, 0.2368], ["C", 0.8333, 0.0, 0.2368], ["C", 0.6667, 0.1667, 0.2368], ["C", 0.8333, 0.5, 0.2368], ["C", 0.0, 0.8333, 0.2368], ["C", 0.0, 0.3333, 0.2368], ["H", 0.1667, 0.6667, 0.2605], ["H", 0.3333, 0.0, 0.2605], ["H", 0.1667, 0.1667, 0.2605], ["H", 0.3333, 0.5, 0.2605], ["H", 0.5, 0.8333, 0.2605], ["H", 0.5, 0.3333, 0.2605], ["H", 0.6667, 0.6667, 0.2605], ["H", 0.8333, 0.0, 0.2605], ["H", 0.6667, 0.1667, 0.2605], ["H", 0.8333, 0.5, 0.2605], ["H", 0.0, 0.8333, 0.2605], ["H", 0.0, 0.3333, 0.2605], ["N", 0.6542, 0.3316, 0.6467], ["O", 0.0007, 0.4942, 0.9614], ["O", 0.3254, 0.4078, 0.7607], ["O", 0.3561, 0.1785, 0.9676], ["Y", 0.541, 0.4104, 0.7393], ["Al", 0.7384, 0.1543, 0.876], ["O", 0.6662, 0.8386, 0.9639], ["Y", 0.2802, 0.8164, 0.8018], ["O", 0.6838, 0.4997, 0.8978], ["O", 0.7957, 0.8742, 0.6959], ["O", 0.5611, 0.7467, 0.8354], ["Y", 0.2946, 0.7953, 0.6737], ["O", 0.4069, 0.3185, 0.9181], ["O", 0.8134, 0.5884, 0.8451], ["N", 0.8001, 0.526, 0.7314], ["O", 0.8536, 0.1817, 0.6427], ["O", 0.2638, 0.8157, 0.8513], ["O", 0.8076, 0.3406, 0.882], ["Y", 0.0038, 0.8756, 0.6723], ["O", 0.3348, 0.1676, 0.6436], ["Y", 0.3297, 0.5693, 0.7308], ["Y", 0.5404, 0.2114, 0.8019], ["O", 0.05, 0.735, 0.7888], ["O", 0.175, 0.3352, 0.7051], ["Y", 0.8005, 0.3098, 0.7443], ["O", 0.4056, 0.4756, 0.8576], ["Y", 0.2781, 0.0299, 0.7387], ["O", 0.5714, 0.7121, 0.9098], ["O", 0.8051, 0.1114, 0.8435], ["O", 0.7832, 0.0601, 0.7504], ["Al", 0.4962, 0.3314, 0.951], ["O", 0.5513, 0.1939, 0.7515], ["O", 0.4965, 0.991, 0.6427], ["Al", 0.7123, 0.4188, 0.8659], ["O", 0.8272, 0.6463, 0.9623], ["O", 0.9955, 0.5058, 0.6438], ["N", 0.0427, 0.4313, 0.7568], ["O", 0.1496, 0.8576, 0.7055], ["O", 0.2024, 0.5041, 0.9043], ["Y", 0.8095, 0.8026, 0.9357], ["Y", 0.0011, 0.2205, 0.9355], ["Y", 0.4971, 0.1531, 0.672], ["O", 0.297, 0.0463, 0.79], ["O", 0.4867, 0.4945, 0.6414], ["Y", 0.833, 0.4762, 0.9287], ["O", 0.006, 0.0229, 0.6423], ["O", 0.8203, 0.269, 0.6964], ["O", 0.8652, 0.8329, 0.8864], ["O", 0.5555, 0.0527, 0.8828], ["O", 0.5068, 0.9637, 0.6996], ["O", 0.1916, 0.3467, 0.9635], ["Y", 0.0895, 0.2416, 0.7494], ["O", 0.1224, 0.1772, 0.8984], ["O", 0.7945, 0.3622, 0.7972], ["Y", 0.5358, 0.9498, 0.7487], ["O", 0.163, 0.8412, 0.6433], ["Y", 0.3157, 0.6274, 0.8658], ["Y", 0.0405, 0.371, 0.674], ["O", 0.5111, 0.4911, 0.966], ["Y", 0.8212, 0.4854, 0.674], ["Y", 0.442, 0.5573, 0.8001], ["O", 0.4984, 0.998, 0.9635], ["Y", 0.1846, 0.6898, 0.936], ["Y", 0.9507, 0.0514, 0.8693], ["Y", 0.5832, 0.9328, 0.929], ["Y", 0.3312, 0.3372, 0.6733], ["O", 0.5753, 0.4511, 0.7889], ["O", 0.8077, 0.0832, 0.9036], ["Y", 0.642, 0.652, 0.8706], ["O", 0.6635, 0.8556, 0.6417], ["N", 0.5405, 0.7408, 0.7611], ["Y", 0.0681, 0.992, 0.7974], ["O", 0.8283, 0.8279, 0.793], ["O", 0.8183, 0.1687, 0.9631], ["O", 0.3471, 0.6638, 0.9635], ["O", 0.1728, 0.3394, 0.6419], ["O", 0.045, 0.1953, 0.7982], ["N", 0.99, 0.012, 0.9575], ["O", 0.1714, 0.5989, 0.7009], ["Y", 0.6349, 0.6759, 0.6683], ["O", 0.0649, 0.0186, 0.7473], ["Y", 0.8136, 0.5874, 0.7958], ["Y", 0.6937, 0.9357, 0.8098], ["Y", 0.0643, 0.6553, 0.7385], ["Y", 0.3739, 0.5182, 0.9322], ["Y", 0.3406, 0.252, 0.8738], ["O", 0.3372, 0.6679, 0.6431], ["Y", 0.7864, 0.8546, 0.745], ["O", 0.3921, 0.22, 0.7074], ["O", 0.4863, 0.5317, 0.704], ["O", 0.2973, 0.8211, 0.7519], ["Y", 0.7234, 0.0274, 0.6757], ["O", 0.5479, 0.2909, 0.8486], ["O", 0.527, 0.9899, 0.7988], ["Al", 0.3709, 0.937, 0.8806], ["O", 0.0082, 0.6609, 0.9058], ["O", 0.2636, 0.0099, 0.8905], ["N", 0.1713, 0.8563, 0.9605], ["O", 0.3679, 0.804, 0.904], ["Y", 0.0167, 0.3844, 0.805], ["N", 0.8297, 0.6753, 0.6491], ["O", 0.2384, 0.5747, 0.8171], ["Y", 0.1965, 0.0422, 0.9354], ["O", 0.0843, 0.9904, 0.8443], ["O", 0.6563, 0.337, 0.9628], ["Y", 0.0324, 0.7826, 0.8669]]}, "structure_after_r2scan": {"lattice_angstrom": [[9.228, 5.328, 0.0], [-9.228, 5.328, 0.0], [0.0, 0.0, 45.19]], "sites_fractional": [["Si", 0.9992, 0.5014, 0.607], ["Si", 0.1653, 0.8342, 0.6068], ["Si", 0.0004, 0.0049, 0.6067], ["Si", 0.168, 0.3343, 0.6053], ["Si", 0.3343, 0.6651, 0.6067], ["Si", 0.3327, 0.165, 0.6064], ["Si", 0.4955, 0.4963, 0.6051], ["Si", 0.6655, 0.8369, 0.605], ["Si", 0.4999, 0.9971, 0.6058], ["Si", 0.663, 0.3322, 0.6087], ["Si", 0.8319, 0.6671, 0.6098], ["Si", 0.8362, 0.1693, 0.6063], ["C", 0.1665, 0.6673, 0.5934], ["C", 0.3331, 0.9991, 0.5928], ["C", 0.1678, 0.1674, 0.5923], ["C", 0.3324, 0.5001, 0.5916], ["C", 0.4983, 0.832, 0.5917], ["C", 0.4988, 0.3315, 0.5925], ["C", 0.6659, 0.6669, 0.5938], ["C", 0.8336, 0.002, 0.5922], ["C", 0.6668, 0.1671, 0.5934], ["C", 0.8315, 0.5005, 0.5942], ["C", 0.998, 0.834, 0.5939], ["C", 0.0011, 0.336, 0.5926], ["Si", 0.1665, 0.6666, 0.5511], ["Si", 0.3332, 0.9998, 0.5508], ["Si", 0.1671, 0.1667, 0.5507], ["Si", 0.333, 0.5001, 0.5504], ["Si", 0.4994, 0.8329, 0.5504], ["Si", 0.4998, 0.3326, 0.5508], ["Si", 0.6671, 0.6666, 0.5512], ["Si", 0.8334, 0.0004, 0.5506], ["Si", 0.6667, 0.167, 0.5512], ["Si", 0.8327, 0.5002, 0.5516], ["Si", 0.9991, 0.8328, 0.5514], ["Si", 0.0001, 0.3339, 0.5508], ["C", 0.1667, 0.5, 0.5369], ["C", 0.3333, 0.8333, 0.5369], ["C", 0.1667, 1.0, 0.5369], ["C", 0.3333, 0.3333, 0.5369], ["C", 0.5, 0.6667, 0.5369], ["C", 0.5, 0.1667, 0.5369], ["C", 0.6667, 0.5, 0.5369], ["C", 0.8333, 0.8333, 0.5369], ["C", 0.6667, 1.0, 0.5369], ["C", 0.8333, 0.3333, 0.5369], ["C", 0.0, 0.6667, 0.5369], ["C", 0.0, 0.1667, 0.5369], ["Si", 0.1667, 0.5, 0.495], ["Si", 0.3333, 0.8333, 0.495], ["Si", 0.1667, 1.0, 0.495], ["Si", 0.3333, 0.3333, 0.495], ["Si", 0.5, 0.6667, 0.495], ["Si", 0.5, 0.1667, 0.495], ["Si", 0.6667, 0.5, 0.495], ["Si", 0.8333, 0.8333, 0.495], ["Si", 0.6667, 1.0, 0.495], ["Si", 0.8333, 0.3333, 0.495], ["Si", 0.0, 0.6667, 0.495], ["Si", 0.0, 0.1667, 0.495], ["C", 0.1667, 0.6667, 0.481], ["C", 0.3333, 0.0, 0.481], ["C", 0.1667, 0.1667, 0.481], ["C", 0.3333, 0.5, 0.481], ["C", 0.5, 0.8333, 0.481], ["C", 0.5, 0.3333, 0.481], ["C", 0.6667, 0.6667, 0.481], ["C", 0.8333, 0.0, 0.481], ["C", 0.6667, 0.1667, 0.481], ["C", 0.8333, 0.5, 0.481], ["C", 0.0, 0.8333, 0.481], ["C", 0.0, 0.3333, 0.481], ["Si", 0.1667, 0.6667, 0.4393], ["Si", 0.3333, 0.0, 0.4393], ["Si", 0.1667, 0.1667, 0.4393], ["Si", 0.3333, 0.5, 0.4393], ["Si", 0.5, 0.8333, 0.4393], ["Si", 0.5, 0.3333, 0.4393], ["Si", 0.6667, 0.6667, 0.4393], ["Si", 0.8333, 0.0, 0.4393], ["Si", 0.6667, 0.1667, 0.4393], ["Si", 0.8333, 0.5, 0.4393], ["Si", 0.0, 0.8333, 0.4393], ["Si", 0.0, 0.3333, 0.4393], ["C", 1.0, 0.5, 0.4255], ["C", 0.1667, 0.8333, 0.4255], ["C", 0.0, 0.0, 0.4255], ["C", 0.1667, 0.3333, 0.4255], ["C", 0.3333, 0.6667, 0.4255], ["C", 0.3333, 0.1667, 0.4255], ["C", 0.5, 0.5, 0.4255], ["C", 0.6667, 0.8333, 0.4255], ["C", 0.5, 1.0, 0.4255], ["C", 0.6667, 0.3333, 0.4255], ["C", 0.8333, 0.6667, 0.4255], ["C", 0.8333, 0.1667, 0.4255], ["Si", 1.0, 0.5, 0.3836], ["Si", 0.1667, 0.8333, 0.3836], ["Si", 0.0, 0.0, 0.3836], ["Si", 0.1667, 0.3333, 0.3836], ["Si", 0.3333, 0.6667, 0.3836], ["Si", 0.3333, 0.1667, 0.3836], ["Si", 0.5, 0.5, 0.3836], ["Si", 0.6667, 0.8333, 0.3836], ["Si", 0.5, 1.0, 0.3836], ["Si", 0.6667, 0.3333, 0.3836], ["Si", 0.8333, 0.6667, 0.3836], ["Si", 0.8333, 0.1667, 0.3836], ["C", 0.1667, 0.6667, 0.3696], ["C", 0.3333, 0.0, 0.3696], ["C", 0.1667, 0.1667, 0.3696], ["C", 0.3333, 0.5, 0.3696], ["C", 0.5, 0.8333, 0.3696], ["C", 0.5, 0.3333, 0.3696], ["C", 0.6667, 0.6667, 0.3696], ["C", 0.8333, 0.0, 0.3696], ["C", 0.6667, 0.1667, 0.3696], ["C", 0.8333, 0.5, 0.3696], ["C", 0.0, 0.8333, 0.3696], ["C", 0.0, 0.3333, 0.3696], ["H", 0.1667, 0.6667, 0.3459], ["H", 0.3333, 0.0, 0.3459], ["H", 0.1667, 0.1667, 0.3459], ["H", 0.3333, 0.5, 0.3459], ["H", 0.5, 0.8333, 0.3459], ["H", 0.5, 0.3333, 0.3459], ["H", 0.6667, 0.6667, 0.3459], ["H", 0.8333, 0.0, 0.3459], ["H", 0.6667, 0.1667, 0.3459], ["H", 0.8333, 0.5, 0.3459], ["H", 0.0, 0.8333, 0.3459], ["H", 0.0, 0.3333, 0.3459], ["Si", 0.0002, 0.4965, 0.9991], ["Si", 0.166, 0.8378, 0.9976], ["Si", 0.9977, 0.001, 0.9967], ["Si", 0.1696, 0.3335, 0.0002], ["Si", 0.3368, 0.6673, 0.9998], ["Si", 0.3342, 0.1641, 0.0039], ["Si", 0.5025, 0.5002, 0.0025], ["Si", 0.6665, 0.8336, 0.9996], ["Si", 0.4986, 0.9987, 0.9988], ["Si", 0.6656, 0.3306, 0.0009], ["Si", 0.8334, 0.6616, 0.9992], ["Si", 0.8304, 0.1669, 0.9989], ["C", 0.1671, 0.6668, 0.012], ["C", 0.3334, 0.9974, 0.0146], ["C", 0.1653, 0.1648, 0.0136], ["C", 0.335, 0.5004, 0.0142], ["C", 0.5008, 0.8334, 0.0136], ["C", 0.502, 0.3336, 0.0155], ["C", 0.6692, 0.6676, 0.0136], ["C", 0.8326, 0.0008, 0.0127], ["C", 0.6649, 0.1655, 0.0136], ["C", 0.8338, 0.4969, 0.0134], ["C", 0.9972, 0.8329, 0.0124], ["C", 0.0009, 0.3319, 0.0133], ["Si", 0.1667, 0.6669, 0.0548], ["Si", 0.3331, 0.9985, 0.0558], ["Si", 0.165, 0.1655, 0.0556], ["Si", 0.3333, 0.5002, 0.0559], ["Si", 0.5002, 0.8336, 0.0554], ["Si", 0.5008, 0.3334, 0.0567], ["Si", 0.6677, 0.6676, 0.0557], ["Si", 0.8335, 0.0001, 0.0549], ["Si", 0.6661, 0.1662, 0.0555], ["Si", 0.8337, 0.4995, 0.0556], ["Si", 0.9993, 0.8336, 0.0547], ["Si", 0.0001, 0.333, 0.0553], ["C", 0.1667, 0.5, 0.0695], ["C", 0.3333, 0.8333, 0.0695], ["C", 0.1667, 1.0, 0.0695], ["C", 0.3333, 0.3333, 0.0695], ["C", 0.5, 0.6667, 0.0695], ["C", 0.5, 0.1667, 0.0695], ["C", 0.6667, 0.5, 0.0695], ["C", 0.8333, 0.8333, 0.0695], ["C", 0.6667, 1.0, 0.0695], ["C", 0.8333, 0.3333, 0.0695], ["C", 0.0, 0.6667, 0.0695], ["C", 0.0, 0.1667, 0.0695], ["Si", 0.1667, 0.5, 0.1114], ["Si", 0.3333, 0.8333, 0.1114], ["Si", 0.1667, 1.0, 0.1114], ["Si", 0.3333, 0.3333, 0.1114], ["Si", 0.5, 0.6667, 0.1114], ["Si", 0.5, 0.1667, 0.1114], ["Si", 0.6667, 0.5, 0.1114], ["Si", 0.8333, 0.8333, 0.1114], ["Si", 0.6667, 1.0, 0.1114], ["Si", 0.8333, 0.3333, 0.1114], ["Si", 0.0, 0.6667, 0.1114], ["Si", 0.0, 0.1667, 0.1114], ["C", 0.1667, 0.6667, 0.1254], ["C", 0.3333, 0.0, 0.1254], ["C", 0.1667, 0.1667, 0.1254], ["C", 0.3333, 0.5, 0.1254], ["C", 0.5, 0.8333, 0.1254], ["C", 0.5, 0.3333, 0.1254], ["C", 0.6667, 0.6667, 0.1254], ["C", 0.8333, 0.0, 0.1254], ["C", 0.6667, 0.1667, 0.1254], ["C", 0.8333, 0.5, 0.1254], ["C", 0.0, 0.8333, 0.1254], ["C", 0.0, 0.3333, 0.1254], ["Si", 0.1667, 0.6667, 0.1672], ["Si", 0.3333, 0.0, 0.1672], ["Si", 0.1667, 0.1667, 0.1672], ["Si", 0.3333, 0.5, 0.1672], ["Si", 0.5, 0.8333, 0.1672], ["Si", 0.5, 0.3333, 0.1672], ["Si", 0.6667, 0.6667, 0.1672], ["Si", 0.8333, 0.0, 0.1672], ["Si", 0.6667, 0.1667, 0.1672], ["Si", 0.8333, 0.5, 0.1672], ["Si", 0.0, 0.8333, 0.1672], ["Si", 0.0, 0.3333, 0.1672], ["C", 1.0, 0.5, 0.181], ["C", 0.1667, 0.8333, 0.181], ["C", 0.0, 0.0, 0.181], ["C", 0.1667, 0.3333, 0.181], ["C", 0.3333, 0.6667, 0.181], ["C", 0.3333, 0.1667, 0.181], ["C", 0.5, 0.5, 0.181], ["C", 0.6667, 0.8333, 0.181], ["C", 0.5, 1.0, 0.181], ["C", 0.6667, 0.3333, 0.181], ["C", 0.8333, 0.6667, 0.181], ["C", 0.8333, 0.1667, 0.181], ["Si", 1.0, 0.5, 0.2229], ["Si", 0.1667, 0.8333, 0.2229], ["Si", 0.0, 0.0, 0.2229], ["Si", 0.1667, 0.3333, 0.2229], ["Si", 0.3333, 0.6667, 0.2229], ["Si", 0.3333, 0.1667, 0.2229], ["Si", 0.5, 0.5, 0.2229], ["Si", 0.6667, 0.8333, 0.2229], ["Si", 0.5, 1.0, 0.2229], ["Si", 0.6667, 0.3333, 0.2229], ["Si", 0.8333, 0.6667, 0.2229], ["Si", 0.8333, 0.1667, 0.2229], ["C", 0.1667, 0.6667, 0.2368], ["C", 0.3333, 0.0, 0.2368], ["C", 0.1667, 0.1667, 0.2368], ["C", 0.3333, 0.5, 0.2368], ["C", 0.5, 0.8333, 0.2368], ["C", 0.5, 0.3333, 0.2368], ["C", 0.6667, 0.6667, 0.2368], ["C", 0.8333, 0.0, 0.2368], ["C", 0.6667, 0.1667, 0.2368], ["C", 0.8333, 0.5, 0.2368], ["C", 0.0, 0.8333, 0.2368], ["C", 0.0, 0.3333, 0.2368], ["H", 0.1667, 0.6667, 0.2605], ["H", 0.3333, 0.0, 0.2605], ["H", 0.1667, 0.1667, 0.2605], ["H", 0.3333, 0.5, 0.2605], ["H", 0.5, 0.8333, 0.2605], ["H", 0.5, 0.3333, 0.2605], ["H", 0.6667, 0.6667, 0.2605], ["H", 0.8333, 0.0, 0.2605], ["H", 0.6667, 0.1667, 0.2605], ["H", 0.8333, 0.5, 0.2605], ["H", 0.0, 0.8333, 0.2605], ["H", 0.0, 0.3333, 0.2605], ["N", 0.6528, 0.3272, 0.6469], ["O", 0.9942, 0.4908, 0.9622], ["O", 0.3206, 0.387, 0.7602], ["O", 0.3527, 0.1758, 0.9677], ["Y", 0.5309, 0.391, 0.7396], ["Al", 0.7316, 0.1261, 0.8767], ["O", 0.6646, 0.8273, 0.9627], ["Y", 0.2748, 0.7956, 0.8019], ["O", 0.6715, 0.4718, 0.8968], ["O", 0.7912, 0.8638, 0.6959], ["O", 0.5661, 0.7276, 0.8336], ["Y", 0.2881, 0.7807, 0.6735], ["O", 0.398, 0.3108, 0.9186], ["O", 0.8093, 0.5588, 0.8444], ["N", 0.7946, 0.5107, 0.734], ["O", 0.8504, 0.1758, 0.6426], ["O", 0.2542, 0.7962, 0.8513], ["O", 0.798, 0.3122, 0.8832], ["Y", 0.0021, 0.8692, 0.6719], ["O", 0.3355, 0.1612, 0.6433], ["Y", 0.3242, 0.5514, 0.7313], ["Y", 0.5343, 0.1902, 0.8016], ["O", 0.0442, 0.7127, 0.7885], ["O", 0.164, 0.3116, 0.7045], ["Y", 0.795, 0.2922, 0.7448], ["O", 0.3996, 0.4554, 0.8536], ["Y", 0.2724, 0.0101, 0.7381], ["O", 0.5298, 0.6811, 0.9043], ["O", 0.7994, 0.0882, 0.8438], ["O", 0.7752, 0.0385, 0.7532], ["Al", 0.4923, 0.328, 0.9511], ["O", 0.546, 0.1742, 0.7514], ["O", 0.4981, 0.9867, 0.6425], ["Al", 0.706, 0.3913, 0.8657], ["O", 0.8232, 0.6422, 0.9624], ["O", 0.9968, 0.5007, 0.644], ["N", 0.0396, 0.4132, 0.7569], ["O", 0.1405, 0.837, 0.7055], ["O", 0.188, 0.479, 0.9036], ["Y", 0.8239, 0.8078, 0.9364], ["Y", 0.9972, 0.2104, 0.9339], ["Y", 0.4965, 0.1447, 0.6716], ["O", 0.2913, 0.0266, 0.7894], ["O", 0.4837, 0.488, 0.6413], ["Y", 0.8243, 0.4593, 0.9292], ["O", 0.0045, 0.0187, 0.6427], ["O", 0.8136, 0.256, 0.6967], ["O", 0.8542, 0.8071, 0.8866], ["O", 0.5484, 0.0212, 0.8822], ["O", 0.5009, 0.9484, 0.6995], ["O", 0.18, 0.3403, 0.9637], ["Y", 0.0854, 0.2227, 0.7491], ["O", 0.1158, 0.1574, 0.8971], ["O", 0.7881, 0.3388, 0.7965], ["Y", 0.53, 0.9302, 0.7483], ["O", 0.1635, 0.8375, 0.6435], ["Y", 0.3164, 0.6139, 0.8676], ["Y", 0.0351, 0.3568, 0.6736], ["O", 0.5058, 0.4866, 0.9659], ["Y", 0.8216, 0.4785, 0.6734], ["Y", 0.4335, 0.5346, 0.8018], ["O", 0.501, 0.9952, 0.963], ["Y", 0.1718, 0.6805, 0.9374], ["Y", 0.9443, 0.0264, 0.8687], ["Y", 0.5623, 0.9048, 0.9286], ["Y", 0.3274, 0.326, 0.6727], ["O", 0.5665, 0.4271, 0.7892], ["O", 0.7987, 0.0518, 0.9042], ["Y", 0.6339, 0.6287, 0.8703], ["O", 0.662, 0.8468, 0.6415], ["N", 0.5341, 0.7206, 0.7601], ["Y", 0.062, 0.97, 0.7967], ["O", 0.824, 0.806, 0.7917], ["O", 0.8267, 0.1757, 0.963], ["O", 0.3464, 0.6638, 0.963], ["O", 0.1733, 0.3364, 0.6416], ["O", 0.0424, 0.1761, 0.7982], ["N", 0.9946, 0.0111, 0.9578], ["O", 0.1671, 0.5813, 0.7009], ["Y", 0.6307, 0.6668, 0.6681], ["O", 0.0603, 0.0001, 0.7468], ["Y", 0.8058, 0.5655, 0.7942], ["Y", 0.6929, 0.92, 0.8083], ["Y", 0.0599, 0.6372, 0.7386], ["Y", 0.3585, 0.5032, 0.9333], ["Y", 0.341, 0.2411, 0.8741], ["O", 0.3389, 0.6636, 0.6428], ["Y", 0.7787, 0.834, 0.7446], ["O", 0.3848, 0.2026, 0.7073], ["O", 0.4814, 0.5162, 0.7038], ["O", 0.2915, 0.8012, 0.7518], ["Y", 0.718, 0.0161, 0.6745], ["O", 0.5414, 0.2658, 0.8485], ["O", 0.52, 0.9678, 0.7986], ["Al", 0.3614, 0.9209, 0.8799], ["O", 0.9973, 0.6442, 0.9064], ["O", 0.2704, 0.0095, 0.8899], ["N", 0.1679, 0.8535, 0.9604], ["O", 0.3462, 0.7872, 0.9047], ["Y", 0.0133, 0.3663, 0.8049], ["N", 0.8283, 0.6688, 0.6491], ["O", 0.234, 0.5589, 0.8174], ["Y", 0.2005, 0.0394, 0.9349], ["O", 0.0635, 0.9516, 0.8433], ["O", 0.6511, 0.333, 0.9632], ["Y", 0.0155, 0.7485, 0.8655]]}, "definitions": "The barrier for holes is the channel's valence edge less the insulator's, and that for electrons is the insulator's conduction edge less the channel's. By our own rule, the glass's valence edge passes over one filled level for every 20 anions, which in oxides usually puts it 0.2 to 0.7 eV under the highest, and with nitrogen can put it further. Its conduction edge passes over up to as many empty levels that are spread over fewer than ten atoms.", "run_times": ["r²SCAN and HSE06 on the channel's crystal (8 atoms): 8 s on 16 vCPUs (Intel Xeon).", "melt, quench and vibrations of the glass with PET-MAD, 6 runs (102 atoms): 2,428 to 3,088 s each on 4 vCPUs (AMD EPYC).", "r²SCAN relaxation of the glass in the DFT code, 6 runs (102 atoms): 143 to 915 s each on 16 vCPUs (AMD EPYC, Intel Xeon).", "levels of the glass in the DFT code, once with HSE06 and twice with dielectric-dependent PBE0, 6 runs (102 atoms): 200 to 409 s each on 16 vCPUs (AMD EPYC, Intel Xeon).", "melt and quench of the insulator on the channel with PET-MAD, 10 runs (274 atoms): 835 to 1,970 s each on 16 vCPUs (AMD EPYC, Intel Xeon).", "r²SCAN relaxation of the stack in the DFT code, 10 runs (370 atoms): 200 to 392 s each on 16 vCPUs (AMD EPYC, Intel Xeon)."]}